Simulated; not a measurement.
{"formula": "HfCoSi3", "space_group": "Cmmm", "property": "electric field gradients and quadrupole couplings", "method": {"name": "r²SCAN", "program": "dft", "known_error": "In our tests on 74 crystals, 83 quadrupole couplings of various elements lay typically 10% from the measured ones, and within 25% four times in five, though small ones can be far off."}, "notes": ["The gradients are for atoms at rest. Vzz is the tensor's principal value of largest size. A coupling is the size of eQVzz/h, for the isotope's tabulated quadrupole moment Q (Stone, IAEA, INDC(NDS)-0833, 2021). A site's number counts its element's sites in the structure's order.", "Spin–orbit coupling is left out, which can move the gradients at and beside Hf. In our tests it moved some heavy elements' by next to nothing, and Bi's in Bi₂Se₃ by over half.", "The remaining notes are on the crystal's structure and ground state.", "r²SCAN puts the magnetic metals Cr, Fe and Co too low in energy beside many of their compounds, so one that has been made can seem unstable, most of all where that element is among its competing phases."], "caution": "Some of these results are doubtful; see the notes after them.", "values": {"sites": {"Hf": {"Vzz_1e21_V_per_m2": 7.22, "asymmetry": 0.4, "isotope": "177Hf", "quadrupole_coupling_size_MHz": 588, "highest_NQR_line_MHz": 124}, "Co": {"Vzz_1e21_V_per_m2": -1.46, "asymmetry": 0.42, "Vzz_axis": "along b (towards a neighbouring Si)", "isotope": "59Co", "quadrupole_coupling_size_MHz": 14.8, "highest_NQR_line_MHz": 3.11}, "Si1": {"Vzz_1e21_V_per_m2": 6.01, "asymmetry": 0.01}, "Si2": {"Vzz_1e21_V_per_m2": 5.34, "asymmetry": 0.0}, "Si3": {"Vzz_1e21_V_per_m2": -3.23, "asymmetry": 0.27}}}, "structure": {"cell": {"a": 3.818, "b": 20.381, "c": 3.752}, "sites": [["Hf", "4i", 0, 0.1713, 0], ["Co", "4j", 0, 0.3866, 0.5], ["Si", "4i", 0, 0.442, 0], ["Si", "4j", 0, 0.0584, 0.5], ["Si", "4j", 0, 0.2823, 0.5]], "relaxed_in": "r²SCAN", "starting_structure": "a calculated one from the Alexandria database"}, "ground_state": {"method": "r²SCAN", "program": "dft", "energy_above_hull_meV_per_atom": 35, "magnetic_order": "none"}, "notes_on_the_results": {"notes": ["By Löwdin's projections, Co's d orbitals hold 8.14 electrons, and dxy + dx²−y² − (dxz + dyz)/2 − dz² is −0.03, with z along the axis of Vzz. These counts move charge from anions to cations, so they compare only between sites with like neighbours, and to about 0.03 electron. A positive imbalance makes Vzz more positive, but uneven p orbitals, which aren't counted, often outweigh it.", "At Hf, Si1, Si2 and Si3, a coarser mesh of k-points may change the gradient by up to a quarter, or by 0.04 × 10²¹ V/m² where it is small."]}, "run_times": {"this_property": ["r²SCAN single point with electric field gradients, 2 runs (10 atoms): 18 s (2,700 k-points) and 21 s (1,512 k-points) on 16 vCPUs (AMD EPYC).", "r²SCAN single point (10 atoms, 640 k-points): 40 s on 4 vCPUs (AMD EPYC).", "Together these used 13 vCPU-minutes."]}}